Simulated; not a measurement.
{"formula": "SrNb2V2O11", "space_group": "Cm", "property": "quasiparticle band gap", "method": {"name": "G₀W₀ from r²SCAN with the DFT code's correction for the incomplete basis, without phonons or spin–orbit coupling, but for the values that name the coupling", "program": "The DFT code, with the basis correction from", "known_error": "In our tests on 28 compounds of Ti, V or Cr, G₀W₀ from r²SCAN with the basis correction and the self-energy's diagonal alone missed 9 measured band gaps by 0.3 eV on average (by 6% in the median) and by 0.9 at worst, and was too wide in 7 and too narrow in 2. It lay from 0.27 eV below to 2.61 eV above the 19 measured optical gaps, which excitons can lower, and differed from them by 32% in the median. Spin–orbit coupling was included in 24 of those tests."}, "notes": ["For the gap with spin–orbit coupling, each band edge is moved as the coupling moves it in r²SCAN.", "Excitons absorb light below this gap: by some tens of meV in a covalent semiconductor, by up to several tenths of an eV in an oxide, and by 1 to 4 eV where molecular ions or separate groups, such as NO₂⁻ or VO₄³⁻, hold them.", "Coordinates of k are in the reciprocal axes of the conventional cell."], "caution": "Some of these results are doubtful; see the notes after them.", "structure": {"cell": {"a": 9.526, "b": 5.552, "c": 9.504, "beta": 109.22}, "sites": [["Sr", "2a", 0, 0, 0], ["Nb", "2a", 0.0863, 0, 0.3896], ["Nb", "2a", 0.8271, 0, 0.6116], ["V", "2a", 0.3659, 0, 0.185], ["V", "2a", 0.5735, 0, 0.8157], ["O", "2a", 0.2326, 0, 0.2714], ["O", "2a", 0.2718, 0, 1.0063], ["O", "2a", 0.5986, 0, -0.0057], ["O", "2a", 0.7466, 0, 0.7896], ["O", "2a", 0.9269, 0, 0.4687], ["O", "4b", 0.192, 0.2505, 0.5164], ["O", "4b", 0.4745, 0.2593, 0.2262], ["O", "4b", 0.4743, 0.2592, 0.7445]], "relaxed_in": "r²SCAN", "starting_structure": "a calculated one from the Open Quantum Materials Database"}, "values": {"band_gap_eV": 3.88, "gap_type": "direct, or nearly so", "valence_top_at": "Γ", "conduction_bottom_at": "Γ", "least_direct_gap_eV": 3.88, "numerical_error_eV": 0.25, "quasiparticle_weight_at_valence_top": 0.73, "quasiparticle_weight_at_conduction_bottom": 0.77, "gap_between_the_same_states_in_r²SCAN_eV": 2.73, "gap_between_the_same_states_with_bare_exchange_eV": 13.4, "band_gap_with_spin_orbit_eV": 3.86, "least_direct_gap_with_spin_orbit_eV": 3.86}, "measured": ["Measured: band gap 2.01 eV (powder, UV-vis diffuse reflectance)."], "ground_state": {"method": "r²SCAN", "program": "dft", "energy_above_hull_meV_per_atom": 0, "band_gap_eV": 2.73, "magnetic_order": "none"}, "notes_on_the_results": {"notes": ["Other k-points, in another valley or along a flat band, lie so near an edge in energy that whether the gap is direct is too close to tell. Taken at face value, the valence band is 0.01 eV lower at the zone-boundary point k = (0, 0, 0.5) than at Γ.", "On 32 k-points, with the screening and the empty bands cut off at 100 eV, G₀W₀'s gap is an unconverged 3.87 eV between the final edge states. Extrapolating the mesh, from 15 and 32 points, changes that by −0.01 eV. The DFT code's own correction for the incomplete basis, taken from two further runs on that finer mesh, one without it and one with it and with the program's own choice of bands and screening cutoff, changes it by +0.02 eV. The numerical error is about ±0.25 eV, mostly from the basis. The basis's share of that error isn't measured for this crystal, but is taken as 40% of the correction, and at least 0.25 eV.", "The compact d levels of V converge very slowly with the basis in GW, so where they form a band edge, the gap rests on the DFT code's correction for that basis, and may be off by a few tenths of an eV. Its accuracy isn't established for V, where the error may be larger.", "Spin–orbit coupling changes r²SCAN's gap by under 0.02 eV.", "As is usual, this G₀W₀ takes only the self-energy's diagonal, and linearises the quasiparticle equation. The weights Z are from the runs without the basis correction.", "The DFT code gives the quasiparticle levels and their correction for the basis, and our own scripts extrapolate them in k-points and interpolate them onto a denser mesh of k-points."]}, "run_times": {"this_property": ["G₀W₀@r²SCAN quasiparticle energies with their ground state (16 atoms, 15 k-points, 603 bands, 100 eV screening cutoff): 1.7 min on 4 vCPUs (Intel Xeon).", "G₀W₀@r²SCAN quasiparticle energies with their ground state (16 atoms, 32 k-points, 603 bands, 100 eV screening cutoff): 38 s on 16 vCPUs (AMD EPYC).", "r²SCAN single point with band energies (16 atoms, 32 k-points, bands at 6 k-points): 14 s on 4 vCPUs (Intel Xeon).", "G₀W₀@r²SCAN quasiparticle energies without the basis correction, with their ground state (16 atoms, 32 k-points, 603 bands, 100 eV screening cutoff): 2.0 min on 4 vCPUs (Intel Xeon).", "G₀W₀@r²SCAN quasiparticle energies with the basis correction, with their ground state (16 atoms, 32 k-points, 409 bands, 100 eV screening cutoff): 2.6 min on 4 vCPUs (Intel Xeon).", "r²SCAN+SOC single point with band energies (16 atoms, 32 k-points, with a search for the band edges over many further k-points): 46 s on 16 vCPUs (Intel Xeon).", "Together these used 49 vCPU-minutes."]}}